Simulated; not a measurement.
{"formula": "Ba2VS3F2", "space_group": "Pnma", "property": "refractive index and optical absorption", "method": {"name": "r²SCAN by independent particles, moved to HSE06's gap, without excitons, local fields, phonons or spin–orbit coupling", "program": "dft", "known_error": "We have no test on magnets, and in our tests on 54 other crystals with direct gaps over 1.2 eV, it missed the refractive index measured below the gap by 3% on average."}, "notes": ["HSE06 can hold up moments and open a false gap in a compound that is really a metal, as many with one d electron or a mixed valence are.", "The onsets share the error of HSE06's gap. In our tests on 44 magnetic insulators of 3d metals, HSE06 missed the measured gap, mostly an edge of absorption, by 0.7 eV on average, and was usually too wide.", "Coordinates of k are in the reciprocal axes of the conventional cell.", "The remaining notes are on the crystal's structure and ground state.", "r²SCAN can choose the wrong magnetic order, or give one to a crystal that really has none."], "caution": "Some of these results are doubtful; see the notes after them.", "structure": {"cell": {"a": 6.168, "b": 18.707, "c": 6.394}, "sites": [["Ba", "8d", 0.2489, 0.0784, 0.0027], ["V", "4c", 0.3369, 0.25, 0.4053], ["S", "4c", 0.2089, 0.25, 0.0739], ["S", "8d", 0.2494, 0.1446, 0.5198], ["F", "8d", -0.0002, 0.4999, 0.749]], "relaxed_in": "r²SCAN", "starting_structure": "a guess, made by putting other elements into another crystal's structure, and relaxing or resizing it with learned potentials"}, "values": {"refractive_index_at_long_wavelengths": 2.13, "electronic_permittivity": 4.52, "refractive_index_at_589_nm": 2.26, "refractive_index_at_589_nm_by_polarisation": {"along a": 2.28, "along b": 2.34, "along c": 2.17}, "birefringence_at_long_wavelengths": 0.15, "birefringence_at_589_nm": 0.174, "abbe_number": null, "onset_of_direct_absorption_at_1_per_μm_eV": 2.3, "onset_above_band_gap_eV": 0.03, "onset_of_direct_absorption_at_10_per_μm_eV": 3.11, "direct_absorption_at_589_nm_per_μm": 0, "efficiency_of_an_ideal_solar_cell_0.5_μm_thick_by_direct_absorption_percent": 7.8}, "ground_state": {"method": "r²SCAN", "program": "dft", "energy_above_hull_meV_per_atom": 0, "magnetic_order": "ferromagnetic", "kind_of_order_is_decided_in_this_method": false}, "notes_on_the_results": {"notes": ["Every transition is moved up by 1.51 eV, which makes the least direct gap 2.27 eV, as in HSE06. That is also its band gap.", "The transition across r²SCAN's least direct gap, at a point near k = (0.31, 0.08, 0.36), is forbidden or nearly so: its Kane energy 2|p|²/m is under 0.01 eV. The first transition at that point whose mean Kane energy is 1 eV or more lies 1.15 eV higher.", "Some polarisation reaches 1 per μm at 2.27 eV, but from 2.48 to 3.00 eV none does, and only at 3.15 eV do they all. By axis, it is first reached at 3.06 eV along a, 2.27 eV along b and 3.01 eV along c. In between, the strongest absorption falls back to 0.43 per μm, at 2.99 eV.", "Up to 9 eV, the mean ε₂, smoothed, has 6 peaks, of which the lowest in energy and the most prominent are 3.7 at 3.5 eV, 3.7 at 4.3 eV, 4.5 at 5.3 eV and 3.3 at 7.2 eV.", "The mean index rises by 0.1121 from 656 to 486 nm, for an Abbe number of 11.3, which doesn't count, since the crystal absorbs at or near those wavelengths.", "Sunlight (AM1.5G) offers 9.5 mA/cm² above the band gap of 2.27 eV, of which a film 500 nm thick on a mirror, with no reflection at its front, absorbs 4.3. With only the radiative loss of a perfect absorber with that gap, a film's efficiency would be 7.8%. That is as uncertain as the absorption near the edge.", "The shift exceeds the gap that it corrects, so the strength of the absorption near the edge is uncertain. Where that absorption is strong, the index is uncertain too, even at long wavelengths. In a magnet one shift for all transitions is crude, and those within an ion's own shell, which colour many such crystals, are missing.", "A weaker band lies below the main absorption, and the onset at 1 per μm may be either's.", "The remaining notes are on the crystal's structure and ground state.", "The magnetic order is undecided, since the lowest states are too close to rank with confidence.", "Without a U, the gap in r²SCAN of a compound with moments on an open d shell can be several times too narrow."]}, "run_times": {"this_property": ["HSE06 single point with band energies (32 atoms, 12 k-points, bands at 11 k-points, spin-polarised): 98 s on 32 vCPUs (AMD EPYC).", "r²SCAN single point with independent-particle optics, 2 runs (32 atoms, 50 k-points, spin-polarised): 1.7 min (1 k-point for the optics, 106 empty bands) and 42 min (197 empty bands) on 16 vCPUs (AMD EPYC).", "Together these used 13 vCPU-hours."]}}